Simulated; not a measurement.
{"material": "amorphous Ca₀.₈Ta₀.₂O₁.₃ on GaN", "family": "amorphous insulators on GaN and silicon carbide", "design": {"channel": "GaN", "host": "Ca", "guest": "Ta", "share": 0.2, "nitrogen": 0}, "what": "one periodic stack of amorphous Ca₀.₈Ta₀.₂O₁.₃ and GaN(0001), with two interfaces", "formula": "Ca40Ga120Ta10H18N120O74", "method": "Quenched from the melt with the learned potential PET-MAD, and partly relaxed in r²SCAN with the channel's inner planes held. The barriers use this stack's line-up, HSE06 edges for the channel, and dielectric-dependent PBE0 edges for the vibrating glass. The channel is two mirrored halves, whose backs are capped with hydrogen and face each other across a gap.", "check_against_measurements": {"summary": "Barriers for holes were compared with 18 photoemission values from three groups, mostly of simple oxides on GaN. A change of insulator within one group's values was 0.63 eV off, against 1.03 eV for predicting no change, but among the metal oxides alone it was hardly better than predicting no change. Barriers for electrons failed the same check (1.6 eV off, no better than no change), and oxynitrides, the interface's own dipole and the other properties are unchecked.", "properties": {"barrier for holes": {"bar": "missed, with an error in a change of 0.63 eV, where 0.5 was allowed and predicting no change gives 1.03", "least_change_taken_as_resolved": "0.65 eV"}}, "failed": {"barrier for electrons": "an error in a change of 1.63 eV, against a bar of 0.50 and 1.60 for predicting no change"}}, "known_limit": "Against 12 measured cases on GaN and SiC, ten of this method's conduction edges were within about 0.8 eV, as often high as low. MgO's was about 3 eV too low, and that of an oxide of Al and Ti 1.5 eV too high. So a change in the barrier for electrons between insulators was no better than predicting none.", "caveats": ["By our own rule, a cell is partly crystallised if its cations' strongest Bragg peak is over half a perfect crystal's. Glassy ones have 0.15 to 0.4 of it, and some lie between.", "The hybrid's gaps of these glasses can miss those of real films by about 2 eV either way. Silica's is 9.9 eV against a measured 8.9 (Afanas'ev and Stesmans, 2000), and MgO's barriers on GaN are 2.3 eV for holes and 0.1 for electrons, against a measured 1.2 and 2.8 (Supardan and colleagues, 2019)."], "quench_ps": 13.8, "partly_crystallised": false, "strongest_bragg_peak_of_the_cations": 0.251, "barriers_ev": {"electrons": 1.995, "holes": 0.341}, "r2scan_gap_at_one_k_point_ev": 1.783, "largest_force_left_ev_angstrom": 0.16, "structure_from_learned_potential": {"lattice_angstrom": [[9.567, 5.524, 0.0], [-9.567, 5.524, 0.0], [0.0, 0.0, 50.618]], "sites_fractional": [["Ga", 0.9976, 0.5066, 0.5568], ["Ga", 0.1669, 0.8333, 0.5574], ["Ga", 0.0008, 0.0013, 0.554], ["Ga", 0.1635, 0.3301, 0.5546], ["Ga", 0.3319, 0.6644, 0.5567], ["Ga", 0.3278, 0.1619, 0.5519], ["Ga", 0.4989, 0.4942, 0.5553], ["Ga", 0.6658, 0.8323, 0.5451], ["Ga", 0.5096, 0.9993, 0.5563], ["Ga", 0.663, 0.3311, 0.5531], ["Ga", 0.8313, 0.6775, 0.5552], ["Ga", 0.8409, 0.1758, 0.556], ["N", 0.1682, 0.6686, 0.5429], ["N", 0.3389, 0.9976, 0.543], ["N", 0.1635, 0.1653, 0.5404], ["N", 0.3333, 0.4982, 0.543], ["N", 0.4967, 0.8303, 0.541], ["N", 0.4969, 0.3298, 0.5408], ["N", 0.6602, 0.662, 0.5403], ["N", 0.8332, 0.0035, 0.5417], ["N", 0.671, 0.1674, 0.5424], ["N", 0.8276, 0.5043, 0.5426], ["N", 0.0031, 0.8363, 0.542], ["N", 0.0018, 0.3408, 0.542], ["Ga", 0.1665, 0.6668, 0.5042], ["Ga", 0.3336, 0.9984, 0.5039], ["Ga", 0.1664, 0.1671, 0.5024], ["Ga", 0.3334, 0.5, 0.504], ["Ga", 0.4963, 0.8326, 0.5022], ["Ga", 0.4998, 0.3331, 0.5026], ["Ga", 0.6659, 0.6631, 0.5018], ["Ga", 0.8361, 0.0034, 0.5022], ["Ga", 0.6673, 0.1663, 0.5035], ["Ga", 0.8334, 0.5007, 0.5037], ["Ga", 0.0013, 0.8336, 0.5035], ["Ga", 0.0006, 0.3353, 0.5036], ["N", 0.0, 0.5, 0.4904], ["N", 0.1667, 0.8333, 0.4904], ["N", 0.0, 0.0, 0.4904], ["N", 0.1667, 0.3333, 0.4904], ["N", 0.3333, 0.6667, 0.4904], ["N", 0.3333, 0.1667, 0.4904], ["N", 0.5, 0.5, 0.4904], ["N", 0.6667, 0.8333, 0.4904], ["N", 0.5, 0.0, 0.4904], ["N", 0.6667, 0.3333, 0.4904], ["N", 0.8333, 0.6667, 0.4904], ["N", 0.8333, 0.1667, 0.4904], ["Ga", 0.0, 0.5, 0.4517], ["Ga", 0.1667, 0.8333, 0.4517], ["Ga", 0.0, 0.0, 0.4517], ["Ga", 0.1667, 0.3333, 0.4517], ["Ga", 0.3333, 0.6667, 0.4517], ["Ga", 0.3333, 0.1667, 0.4517], ["Ga", 0.5, 0.5, 0.4517], ["Ga", 0.6667, 0.8333, 0.4517], ["Ga", 0.5, 0.0, 0.4517], ["Ga", 0.6667, 0.3333, 0.4517], ["Ga", 0.8333, 0.6667, 0.4517], ["Ga", 0.8333, 0.1667, 0.4517], ["N", 0.1667, 0.6667, 0.439], ["N", 0.3333, 1.0, 0.439], ["N", 0.1667, 0.1667, 0.439], ["N", 0.3333, 0.5, 0.439], ["N", 0.5, 0.8333, 0.439], ["N", 0.5, 0.3333, 0.439], ["N", 0.6667, 0.6667, 0.439], ["N", 0.8333, 1.0, 0.439], ["N", 0.6667, 0.1667, 0.439], ["N", 0.8333, 0.5, 0.439], ["N", 0.0, 0.8333, 0.439], ["N", 1.0, 0.3333, 0.439], ["Ga", 0.1667, 0.6667, 0.4004], ["Ga", 0.3333, 1.0, 0.4004], ["Ga", 0.1667, 0.1667, 0.4004], ["Ga", 0.3333, 0.5, 0.4004], ["Ga", 0.5, 0.8333, 0.4004], ["Ga", 0.5, 0.3333, 0.4004], ["Ga", 0.6667, 0.6667, 0.4004], ["Ga", 0.8333, 1.0, 0.4004], ["Ga", 0.6667, 0.1667, 0.4004], ["Ga", 0.8333, 0.5, 0.4004], ["Ga", 0.0, 0.8333, 0.4004], ["Ga", 1.0, 0.3333, 0.4004], ["N", 0.0, 0.5, 0.3877], ["N", 0.1667, 0.8333, 0.3877], ["N", 0.0, 0.0, 0.3877], ["N", 0.1667, 0.3333, 0.3877], ["N", 0.3333, 0.6667, 0.3877], ["N", 0.3333, 0.1667, 0.3877], ["N", 0.5, 0.5, 0.3877], ["N", 0.6667, 0.8333, 0.3877], ["N", 0.5, 0.0, 0.3877], ["N", 0.6667, 0.3333, 0.3877], ["N", 0.8333, 0.6667, 0.3877], ["N", 0.8333, 0.1667, 0.3877], ["Ga", 0.0, 0.5, 0.3491], ["Ga", 0.1667, 0.8333, 0.3491], ["Ga", 0.0, 0.0, 0.3491], ["Ga", 0.1667, 0.3333, 0.3491], ["Ga", 0.3333, 0.6667, 0.3491], ["Ga", 0.3333, 0.1667, 0.3491], ["Ga", 0.5, 0.5, 0.3491], ["Ga", 0.6667, 0.8333, 0.3491], ["Ga", 0.5, 0.0, 0.3491], ["Ga", 0.6667, 0.3333, 0.3491], ["Ga", 0.8333, 0.6667, 0.3491], ["Ga", 0.8333, 0.1667, 0.3491], ["N", 0.1667, 0.6667, 0.3364], ["N", 0.3333, 1.0, 0.3364], ["N", 0.1667, 0.1667, 0.3364], ["N", 0.3333, 0.5, 0.3364], ["N", 0.5, 0.8333, 0.3364], ["N", 0.5, 0.3333, 0.3364], ["N", 0.6667, 0.6667, 0.3364], ["N", 0.8333, 1.0, 0.3364], ["N", 0.6667, 0.1667, 0.3364], ["N", 0.8333, 0.5, 0.3364], ["N", 0.0, 0.8333, 0.3364], ["N", 1.0, 0.3333, 0.3364], ["H", 0.3333, 1.0, 0.3163], ["H", 0.1667, 0.1667, 0.3163], ["H", 0.3333, 0.5, 0.3163], ["H", 0.5, 0.8333, 0.3163], ["H", 0.6667, 0.6667, 0.3163], ["H", 0.6667, 0.1667, 0.3163], ["H", 0.8333, 0.5, 0.3163], ["H", 0.0, 0.8333, 0.3163], ["H", 1.0, 0.3333, 0.3163], ["Ga", 0.009, 0.4989, 0.9999], ["Ga", 0.1703, 0.8369, 0.9979], ["Ga", 0.9886, 0.9939, 0.9986], ["Ga", 0.1661, 0.3292, 0.9997], ["Ga", 0.3278, 0.6654, 0.0084], ["Ga", 0.3332, 0.1687, 0.9973], ["Ga", 0.5043, 0.503, 0.9979], ["Ga", 0.6634, 0.8314, 0.9989], ["Ga", 0.4997, 0.0011, 0.0081], ["Ga", 0.6645, 0.3371, 0.0014], ["Ga", 0.8402, 0.6659, 0.9974], ["Ga", 0.8375, 0.1764, 0.9999], ["N", 0.165, 0.6713, 0.0143], ["N", 0.3336, 0.0032, 0.0127], ["N", 0.1636, 0.1615, 0.0117], ["N", 0.3339, 0.4999, 0.0122], ["N", 0.4975, 0.8325, 0.0143], ["N", 0.4964, 0.3347, 0.0127], ["N", 0.6721, 0.6683, 0.0117], ["N", 0.8252, 0.0026, 0.0125], ["N", 0.6666, 0.1691, 0.0131], ["N", 0.8388, 0.4981, 0.012], ["N", 0.0031, 0.8338, 0.0118], ["N", 0.0045, 0.3337, 0.0138], ["Ga", 0.1639, 0.6674, 0.0525], ["Ga", 0.3303, 0.0005, 0.0517], ["Ga", 0.1658, 0.165, 0.0504], ["Ga", 0.3336, 0.497, 0.0518], ["Ga", 0.502, 0.8333, 0.0533], ["Ga", 0.4986, 0.3331, 0.0509], ["Ga", 0.6681, 0.6665, 0.0503], ["Ga", 0.833, 0.0006, 0.0508], ["Ga", 0.6695, 0.1694, 0.0523], ["Ga", 0.8347, 0.501, 0.0508], ["Ga", 0.9997, 0.8333, 0.0503], ["Ga", 0.001, 0.3335, 0.0517], ["N", 0.0, 0.5, 0.064], ["N", 0.1667, 0.8333, 0.064], ["N", 0.0, 0.0, 0.064], ["N", 0.1667, 0.3333, 0.064], ["N", 0.3333, 0.6667, 0.064], ["N", 0.3333, 0.1667, 0.064], ["N", 0.5, 0.5, 0.064], ["N", 0.6667, 0.8333, 0.064], ["N", 0.5, 0.0, 0.064], ["N", 0.6667, 0.3333, 0.064], ["N", 0.8333, 0.6667, 0.064], ["N", 0.8333, 0.1667, 0.064], ["Ga", 0.0, 0.5, 0.1026], ["Ga", 0.1667, 0.8333, 0.1026], ["Ga", 0.0, 0.0, 0.1026], ["Ga", 0.1667, 0.3333, 0.1026], ["Ga", 0.3333, 0.6667, 0.1026], ["Ga", 0.3333, 0.1667, 0.1026], ["Ga", 0.5, 0.5, 0.1026], ["Ga", 0.6667, 0.8333, 0.1026], ["Ga", 0.5, 0.0, 0.1026], ["Ga", 0.6667, 0.3333, 0.1026], ["Ga", 0.8333, 0.6667, 0.1026], ["Ga", 0.8333, 0.1667, 0.1026], ["N", 0.1667, 0.6667, 0.1153], ["N", 0.3333, 1.0, 0.1153], ["N", 0.1667, 0.1667, 0.1153], ["N", 0.3333, 0.5, 0.1153], ["N", 0.5, 0.8333, 0.1153], ["N", 0.5, 0.3333, 0.1153], ["N", 0.6667, 0.6667, 0.1153], ["N", 0.8333, 1.0, 0.1153], ["N", 0.6667, 0.1667, 0.1153], ["N", 0.8333, 0.5, 0.1153], ["N", 0.0, 0.8333, 0.1153], ["N", 1.0, 0.3333, 0.1153], ["Ga", 0.1667, 0.6667, 0.1539], ["Ga", 0.3333, 1.0, 0.1539], ["Ga", 0.1667, 0.1667, 0.1539], ["Ga", 0.3333, 0.5, 0.1539], ["Ga", 0.5, 0.8333, 0.1539], ["Ga", 0.5, 0.3333, 0.1539], ["Ga", 0.6667, 0.6667, 0.1539], ["Ga", 0.8333, 1.0, 0.1539], ["Ga", 0.6667, 0.1667, 0.1539], ["Ga", 0.8333, 0.5, 0.1539], ["Ga", 0.0, 0.8333, 0.1539], ["Ga", 1.0, 0.3333, 0.1539], ["N", 0.0, 0.5, 0.1666], ["N", 0.1667, 0.8333, 0.1666], ["N", 0.0, 0.0, 0.1666], ["N", 0.1667, 0.3333, 0.1666], ["N", 0.3333, 0.6667, 0.1666], ["N", 0.3333, 0.1667, 0.1666], ["N", 0.5, 0.5, 0.1666], ["N", 0.6667, 0.8333, 0.1666], ["N", 0.5, 0.0, 0.1666], ["N", 0.6667, 0.3333, 0.1666], ["N", 0.8333, 0.6667, 0.1666], ["N", 0.8333, 0.1667, 0.1666], ["Ga", 0.0, 0.5, 0.2052], ["Ga", 0.1667, 0.8333, 0.2052], ["Ga", 0.0, 0.0, 0.2052], ["Ga", 0.1667, 0.3333, 0.2052], ["Ga", 0.3333, 0.6667, 0.2052], ["Ga", 0.3333, 0.1667, 0.2052], ["Ga", 0.5, 0.5, 0.2052], ["Ga", 0.6667, 0.8333, 0.2052], ["Ga", 0.5, 0.0, 0.2052], ["Ga", 0.6667, 0.3333, 0.2052], ["Ga", 0.8333, 0.6667, 0.2052], ["Ga", 0.8333, 0.1667, 0.2052], ["N", 0.1667, 0.6667, 0.2179], ["N", 0.3333, 1.0, 0.2179], ["N", 0.1667, 0.1667, 0.2179], ["N", 0.3333, 0.5, 0.2179], ["N", 0.5, 0.8333, 0.2179], ["N", 0.5, 0.3333, 0.2179], ["N", 0.6667, 0.6667, 0.2179], ["N", 0.8333, 1.0, 0.2179], ["N", 0.6667, 0.1667, 0.2179], ["N", 0.8333, 0.5, 0.2179], ["N", 0.0, 0.8333, 0.2179], ["N", 1.0, 0.3333, 0.2179], ["H", 0.3333, 1.0, 0.238], ["H", 0.1667, 0.1667, 0.238], ["H", 0.3333, 0.5, 0.238], ["H", 0.5, 0.8333, 0.238], ["H", 0.6667, 0.6667, 0.238], ["H", 0.6667, 0.1667, 0.238], ["H", 0.8333, 0.5, 0.238], ["H", 0.0, 0.8333, 0.238], ["H", 1.0, 0.3333, 0.238], ["Ta", 0.2566, 0.1098, 0.8761], ["Ca", 0.7013, 0.6981, 0.9405], ["O", 0.5494, 0.9778, 0.5915], ["O", 0.793, 0.7935, 0.773], ["Ca", 0.1216, 0.6372, 0.8018], ["Ca", 0.5531, 0.7196, 0.7875], ["O", 0.2874, 0.3009, 0.6959], ["O", 0.8155, 0.0429, 0.6325], ["O", 0.1252, 0.0059, 0.8476], ["O", 0.9744, 0.5291, 0.5913], ["O", 0.5109, 0.6193, 0.9118], ["Ca", 0.0929, 0.1822, 0.8345], ["O", 0.9242, 0.1638, 0.7477], ["Ca", 0.5027, 0.7753, 0.6919], ["Ca", 0.2634, 0.4872, 0.8713], ["O", 0.1007, 0.8277, 0.8002], ["O", 0.6296, 0.3027, 0.5905], ["O", 0.7289, 0.2421, 0.8448], ["Ta", 0.9316, 0.3443, 0.8359], ["O", 0.0628, 0.057, 0.6406], ["Ca", 0.1248, 0.8812, 0.7563], ["O", 0.8679, 0.99, 0.8295], ["O", 0.7143, 0.9778, 0.7025], ["O", 0.9356, 0.9701, 0.9643], ["O", 0.3458, 0.0673, 0.769], ["Ca", 0.1178, 0.177, 0.7263], ["O", 0.9203, 0.4223, 0.9256], ["Ca", 0.0317, 0.6553, 0.9417], ["Ca", 0.6928, 0.1655, 0.6191], ["Ca", 0.48, 0.9647, 0.7604], ["Ca", 0.2728, 0.1832, 0.6611], ["O", 0.9761, 0.1919, 0.6952], ["Ta", 0.2937, 0.6171, 0.7493], ["O", 0.2675, 0.2808, 0.8705], ["O", 0.9916, 0.0197, 0.59], ["O", 0.8471, 0.2342, 0.9647], ["O", 0.6095, 0.939, 0.7934], ["Ca", 0.8376, 0.4911, 0.6734], ["Ca", 0.7848, 0.5238, 0.6085], ["Ca", 0.8389, 0.3544, 0.7641], ["O", 0.6462, 0.9847, 0.8782], ["O", 0.4971, 0.5113, 0.9625], ["O", 0.8936, 0.6028, 0.755], ["Ca", 0.8844, 0.9975, 0.6712], ["Ca", 0.6825, 0.4076, 0.8293], ["Ca", 0.9314, 0.8242, 0.825], ["O", 0.2424, 0.2317, 0.8012], ["O", 0.9193, 0.2549, 0.8032], ["O", 0.0577, 0.5531, 0.6724], ["O", 0.2903, 0.4224, 0.7519], ["Ta", 0.0034, 0.1588, 0.6146], ["O", 0.9206, 0.51, 0.8298], ["O", 0.5053, 0.4672, 0.5915], ["O", 0.4239, 0.8156, 0.9172], ["Ca", 0.6393, 0.8398, 0.6096], ["Ca", 0.33, 0.4827, 0.6134], ["O", 0.4461, 0.1263, 0.6316], ["O", 0.7415, 0.8644, 0.9093], ["Ca", 0.1195, 0.0958, 0.9402], ["O", 0.6092, 0.8157, 0.9647], ["O", 0.2058, 0.8332, 0.963], ["O", 0.355, 0.6741, 0.5928], ["O", 0.2451, 0.764, 0.7442], ["Ca", 0.8354, 0.026, 0.7849], ["Ca", 0.2761, 0.0412, 0.8127], ["O", 0.2835, 0.5808, 0.7104], ["Ca", 0.9014, 0.0421, 0.8838], ["Ca", 0.464, 0.3414, 0.9338], ["Ca", 0.4442, 0.4888, 0.7186], ["Ca", 0.577, 0.1496, 0.8821], ["O", 0.9749, 0.1838, 0.9222], ["O", 0.7938, 0.3688, 0.639], ["O", 0.6551, 0.3575, 0.9111], ["O", 0.8634, 0.357, 0.7137], ["O", 0.6295, 0.111, 0.929], ["O", 0.323, 0.6324, 0.7876], ["Ca", 0.7703, 0.0142, 0.9433], ["Ca", 0.6708, 0.0071, 0.8348], ["O", 0.8252, 0.6578, 0.6458], ["Ta", 0.0513, 0.3591, 0.9387], ["O", 0.672, 0.14, 0.7424], ["O", 0.8068, 0.7189, 0.5892], ["O", 0.5172, 0.7331, 0.645], ["O", 0.6704, 0.389, 0.7856], ["Ca", 0.6073, 0.598, 0.6554], ["O", 0.1699, 0.8466, 0.5935], ["O", 0.6401, 0.3293, 0.9652], ["O", 0.8543, 0.6485, 0.962], ["O", 0.0853, 0.4987, 0.7602], ["O", 0.494, 0.7451, 0.7444], ["O", 0.3309, 0.1544, 0.9616], ["O", 0.4557, 0.703, 0.8633], ["O", 0.5801, 0.5341, 0.7576], ["Ca", 0.4188, 0.2967, 0.772], ["O", 0.1528, 0.3089, 0.5906], ["O", 0.4335, 0.3691, 0.6383], ["O", 0.3768, 0.1289, 0.9064], ["O", 0.4053, 0.116, 0.8531], ["O", 0.1947, 0.4782, 0.9168], ["O", 0.0094, 0.9431, 0.7242], ["Ca", 0.3482, 0.8582, 0.6127], ["Ta", 0.4636, 0.271, 0.6093], ["Ca", 0.9936, 0.8485, 0.6156], ["Ca", 0.1426, 0.4024, 0.6816], ["Ca", 0.7729, 0.818, 0.728], ["Ta", 0.5476, 0.7956, 0.894], ["O", 0.1606, 0.3156, 0.9632], ["Ca", 0.0181, 0.4659, 0.629], ["Ta", 0.746, 0.5914, 0.7759], ["O", 0.7279, 0.6188, 0.8133], ["O", 0.0957, 0.0143, 0.8994], ["Ta", 0.7316, 0.2996, 0.9372], ["O", 0.8736, 0.1968, 0.5922], ["O", 0.1386, 0.458, 0.831], ["O", 0.6227, 0.6637, 0.6969], ["Ca", 0.3852, 0.9892, 0.9377], ["Ca", 0.1656, 0.3812, 0.7887], ["O", 0.1058, 0.3231, 0.6386], ["Ca", 0.3839, 0.6252, 0.9443], ["Ca", 0.0511, 0.5848, 0.7191], ["O", 0.9758, 0.2583, 0.8638], ["O", 0.3121, 0.1664, 0.5886], ["Ta", 0.8172, 0.1644, 0.7188], ["O", 0.0861, 0.5157, 0.9666]]}, "structure_after_r2scan": {"lattice_angstrom": [[9.567, 5.524, 0.0], [-9.567, 5.524, 0.0], [0.0, 0.0, 50.618]], "sites_fractional": [["Ga", 0.9983, 0.5063, 0.5564], ["Ga", 0.1712, 0.8333, 0.5582], ["Ga", 0.0002, 0.0007, 0.5553], ["Ga", 0.1639, 0.3295, 0.5541], ["Ga", 0.3285, 0.6615, 0.5558], ["Ga", 0.3291, 0.162, 0.5523], ["Ga", 0.5006, 0.4945, 0.5542], ["Ga", 0.6641, 0.8309, 0.5455], ["Ga", 0.5113, 0.0005, 0.5565], ["Ga", 0.665, 0.332, 0.553], ["Ga", 0.8339, 0.6789, 0.5551], ["Ga", 0.8413, 0.1745, 0.5565], ["N", 0.167, 0.6682, 0.5423], ["N", 0.3406, 0.9985, 0.5431], ["N", 0.1636, 0.1636, 0.5408], ["N", 0.3338, 0.4971, 0.5424], ["N", 0.4957, 0.8296, 0.5412], ["N", 0.4978, 0.3286, 0.5406], ["N", 0.6624, 0.663, 0.5402], ["N", 0.833, 0.0018, 0.542], ["N", 0.6728, 0.1683, 0.5424], ["N", 0.8285, 0.5049, 0.5424], ["N", 0.0067, 0.8382, 0.5425], ["N", 0.0017, 0.3395, 0.542], ["Ga", 0.1661, 0.6671, 0.5041], ["Ga", 0.3338, 0.9985, 0.5041], ["Ga", 0.1663, 0.1666, 0.5028], ["Ga", 0.3332, 0.4998, 0.5037], ["Ga", 0.4961, 0.8327, 0.5024], ["Ga", 0.4998, 0.3326, 0.5026], ["Ga", 0.6663, 0.6635, 0.5019], ["Ga", 0.8363, 0.0034, 0.5026], ["Ga", 0.6675, 0.1665, 0.5036], ["Ga", 0.8333, 0.5009, 0.5038], ["Ga", 0.0022, 0.8343, 0.5039], ["Ga", 0.0004, 0.3352, 0.5037], ["N", 0.0, 0.5, 0.4904], ["N", 0.1667, 0.8333, 0.4904], ["N", 0.0, 0.0, 0.4904], ["N", 0.1667, 0.3333, 0.4904], ["N", 0.3333, 0.6667, 0.4904], ["N", 0.3333, 0.1667, 0.4904], ["N", 0.5, 0.5, 0.4904], ["N", 0.6667, 0.8333, 0.4904], ["N", 0.5, 0.0, 0.4904], ["N", 0.6667, 0.3333, 0.4904], ["N", 0.8333, 0.6667, 0.4904], ["N", 0.8333, 0.1667, 0.4904], ["Ga", 0.0, 0.5, 0.4517], ["Ga", 0.1667, 0.8333, 0.4517], ["Ga", 0.0, 0.0, 0.4517], ["Ga", 0.1667, 0.3333, 0.4517], ["Ga", 0.3333, 0.6667, 0.4517], ["Ga", 0.3333, 0.1667, 0.4517], ["Ga", 0.5, 0.5, 0.4517], ["Ga", 0.6667, 0.8333, 0.4517], ["Ga", 0.5, 0.0, 0.4517], ["Ga", 0.6667, 0.3333, 0.4517], ["Ga", 0.8333, 0.6667, 0.4517], ["Ga", 0.8333, 0.1667, 0.4517], ["N", 0.1667, 0.6667, 0.439], ["N", 0.3333, 1.0, 0.439], ["N", 0.1667, 0.1667, 0.439], ["N", 0.3333, 0.5, 0.439], ["N", 0.5, 0.8333, 0.439], ["N", 0.5, 0.3333, 0.439], ["N", 0.6667, 0.6667, 0.439], ["N", 0.8333, 1.0, 0.439], ["N", 0.6667, 0.1667, 0.439], ["N", 0.8333, 0.5, 0.439], ["N", 0.0, 0.8333, 0.439], ["N", 1.0, 0.3333, 0.439], ["Ga", 0.1667, 0.6667, 0.4004], ["Ga", 0.3333, 1.0, 0.4004], ["Ga", 0.1667, 0.1667, 0.4004], ["Ga", 0.3333, 0.5, 0.4004], ["Ga", 0.5, 0.8333, 0.4004], ["Ga", 0.5, 0.3333, 0.4004], ["Ga", 0.6667, 0.6667, 0.4004], ["Ga", 0.8333, 1.0, 0.4004], ["Ga", 0.6667, 0.1667, 0.4004], ["Ga", 0.8333, 0.5, 0.4004], ["Ga", 0.0, 0.8333, 0.4004], ["Ga", 1.0, 0.3333, 0.4004], ["N", 0.0, 0.5, 0.3877], ["N", 0.1667, 0.8333, 0.3877], ["N", 0.0, 0.0, 0.3877], ["N", 0.1667, 0.3333, 0.3877], ["N", 0.3333, 0.6667, 0.3877], ["N", 0.3333, 0.1667, 0.3877], ["N", 0.5, 0.5, 0.3877], ["N", 0.6667, 0.8333, 0.3877], ["N", 0.5, 0.0, 0.3877], ["N", 0.6667, 0.3333, 0.3877], ["N", 0.8333, 0.6667, 0.3877], ["N", 0.8333, 0.1667, 0.3877], ["Ga", 0.0, 0.5, 0.3491], ["Ga", 0.1667, 0.8333, 0.3491], ["Ga", 0.0, 0.0, 0.3491], ["Ga", 0.1667, 0.3333, 0.3491], ["Ga", 0.3333, 0.6667, 0.3491], ["Ga", 0.3333, 0.1667, 0.3491], ["Ga", 0.5, 0.5, 0.3491], ["Ga", 0.6667, 0.8333, 0.3491], ["Ga", 0.5, 0.0, 0.3491], ["Ga", 0.6667, 0.3333, 0.3491], ["Ga", 0.8333, 0.6667, 0.3491], ["Ga", 0.8333, 0.1667, 0.3491], ["N", 0.1667, 0.6667, 0.3364], ["N", 0.3333, 1.0, 0.3364], ["N", 0.1667, 0.1667, 0.3364], ["N", 0.3333, 0.5, 0.3364], ["N", 0.5, 0.8333, 0.3364], ["N", 0.5, 0.3333, 0.3364], ["N", 0.6667, 0.6667, 0.3364], ["N", 0.8333, 1.0, 0.3364], ["N", 0.6667, 0.1667, 0.3364], ["N", 0.8333, 0.5, 0.3364], ["N", 0.0, 0.8333, 0.3364], ["N", 1.0, 0.3333, 0.3364], ["H", 0.3333, 1.0, 0.3163], ["H", 0.1667, 0.1667, 0.3163], ["H", 0.3333, 0.5, 0.3163], ["H", 0.5, 0.8333, 0.3163], ["H", 0.6667, 0.6667, 0.3163], ["H", 0.6667, 0.1667, 0.3163], ["H", 0.8333, 0.5, 0.3163], ["H", 0.0, 0.8333, 0.3163], ["H", 1.0, 0.3333, 0.3163], ["Ga", 0.0089, 0.498, 0.9996], ["Ga", 0.1705, 0.8362, 0.9974], ["Ga", 0.9885, 0.9931, 0.9981], ["Ga", 0.1656, 0.3279, 0.9994], ["Ga", 0.3272, 0.6645, 0.0075], ["Ga", 0.3323, 0.1669, 0.9972], ["Ga", 0.5037, 0.5025, 0.9974], ["Ga", 0.6629, 0.8304, 0.9983], ["Ga", 0.4995, 0.0006, 0.0077], ["Ga", 0.6637, 0.3361, 0.0011], ["Ga", 0.8397, 0.6649, 0.9969], ["Ga", 0.8372, 0.1758, 0.9996], ["N", 0.1645, 0.6703, 0.014], ["N", 0.3331, 0.002, 0.0127], ["N", 0.163, 0.1605, 0.0117], ["N", 0.3334, 0.499, 0.012], ["N", 0.4974, 0.8317, 0.0139], ["N", 0.4961, 0.3343, 0.0124], ["N", 0.6717, 0.6676, 0.0113], ["N", 0.8253, 0.0018, 0.0121], ["N", 0.667, 0.1688, 0.0129], ["N", 0.8383, 0.4973, 0.0117], ["N", 0.0027, 0.833, 0.0114], ["N", 0.0043, 0.3328, 0.0136], ["Ga", 0.1639, 0.6674, 0.0522], ["Ga", 0.3302, 0.0004, 0.0515], ["Ga", 0.1656, 0.1648, 0.0502], ["Ga", 0.3335, 0.497, 0.0514], ["Ga", 0.5018, 0.833, 0.0529], ["Ga", 0.4984, 0.3332, 0.0507], ["Ga", 0.6682, 0.6664, 0.05], ["Ga", 0.8329, 0.0005, 0.0505], ["Ga", 0.6695, 0.1694, 0.0521], ["Ga", 0.8347, 0.501, 0.0505], ["Ga", 0.9997, 0.8331, 0.05], ["Ga", 0.001, 0.3335, 0.0514], ["N", 0.0, 0.5, 0.064], ["N", 0.1667, 0.8333, 0.064], ["N", 0.0, 0.0, 0.064], ["N", 0.1667, 0.3333, 0.064], ["N", 0.3333, 0.6667, 0.064], ["N", 0.3333, 0.1667, 0.064], ["N", 0.5, 0.5, 0.064], ["N", 0.6667, 0.8333, 0.064], ["N", 0.5, 0.0, 0.064], ["N", 0.6667, 0.3333, 0.064], ["N", 0.8333, 0.6667, 0.064], ["N", 0.8333, 0.1667, 0.064], ["Ga", 0.0, 0.5, 0.1026], ["Ga", 0.1667, 0.8333, 0.1026], ["Ga", 0.0, 0.0, 0.1026], ["Ga", 0.1667, 0.3333, 0.1026], ["Ga", 0.3333, 0.6667, 0.1026], ["Ga", 0.3333, 0.1667, 0.1026], ["Ga", 0.5, 0.5, 0.1026], ["Ga", 0.6667, 0.8333, 0.1026], ["Ga", 0.5, 0.0, 0.1026], ["Ga", 0.6667, 0.3333, 0.1026], ["Ga", 0.8333, 0.6667, 0.1026], ["Ga", 0.8333, 0.1667, 0.1026], ["N", 0.1667, 0.6667, 0.1153], ["N", 0.3333, 1.0, 0.1153], ["N", 0.1667, 0.1667, 0.1153], ["N", 0.3333, 0.5, 0.1153], ["N", 0.5, 0.8333, 0.1153], ["N", 0.5, 0.3333, 0.1153], ["N", 0.6667, 0.6667, 0.1153], ["N", 0.8333, 1.0, 0.1153], ["N", 0.6667, 0.1667, 0.1153], ["N", 0.8333, 0.5, 0.1153], ["N", 0.0, 0.8333, 0.1153], ["N", 1.0, 0.3333, 0.1153], ["Ga", 0.1667, 0.6667, 0.1539], ["Ga", 0.3333, 1.0, 0.1539], ["Ga", 0.1667, 0.1667, 0.1539], ["Ga", 0.3333, 0.5, 0.1539], ["Ga", 0.5, 0.8333, 0.1539], ["Ga", 0.5, 0.3333, 0.1539], ["Ga", 0.6667, 0.6667, 0.1539], ["Ga", 0.8333, 1.0, 0.1539], ["Ga", 0.6667, 0.1667, 0.1539], ["Ga", 0.8333, 0.5, 0.1539], ["Ga", 0.0, 0.8333, 0.1539], ["Ga", 1.0, 0.3333, 0.1539], ["N", 0.0, 0.5, 0.1666], ["N", 0.1667, 0.8333, 0.1666], ["N", 0.0, 0.0, 0.1666], ["N", 0.1667, 0.3333, 0.1666], ["N", 0.3333, 0.6667, 0.1666], ["N", 0.3333, 0.1667, 0.1666], ["N", 0.5, 0.5, 0.1666], ["N", 0.6667, 0.8333, 0.1666], ["N", 0.5, 0.0, 0.1666], ["N", 0.6667, 0.3333, 0.1666], ["N", 0.8333, 0.6667, 0.1666], ["N", 0.8333, 0.1667, 0.1666], ["Ga", 0.0, 0.5, 0.2052], ["Ga", 0.1667, 0.8333, 0.2052], ["Ga", 0.0, 0.0, 0.2052], ["Ga", 0.1667, 0.3333, 0.2052], ["Ga", 0.3333, 0.6667, 0.2052], ["Ga", 0.3333, 0.1667, 0.2052], ["Ga", 0.5, 0.5, 0.2052], ["Ga", 0.6667, 0.8333, 0.2052], ["Ga", 0.5, 0.0, 0.2052], ["Ga", 0.6667, 0.3333, 0.2052], ["Ga", 0.8333, 0.6667, 0.2052], ["Ga", 0.8333, 0.1667, 0.2052], ["N", 0.1667, 0.6667, 0.2179], ["N", 0.3333, 1.0, 0.2179], ["N", 0.1667, 0.1667, 0.2179], ["N", 0.3333, 0.5, 0.2179], ["N", 0.5, 0.8333, 0.2179], ["N", 0.5, 0.3333, 0.2179], ["N", 0.6667, 0.6667, 0.2179], ["N", 0.8333, 1.0, 0.2179], ["N", 0.6667, 0.1667, 0.2179], ["N", 0.8333, 0.5, 0.2179], ["N", 0.0, 0.8333, 0.2179], ["N", 1.0, 0.3333, 0.2179], ["H", 0.3333, 1.0, 0.238], ["H", 0.1667, 0.1667, 0.238], ["H", 0.3333, 0.5, 0.238], ["H", 0.5, 0.8333, 0.238], ["H", 0.6667, 0.6667, 0.238], ["H", 0.6667, 0.1667, 0.238], ["H", 0.8333, 0.5, 0.238], ["H", 0.0, 0.8333, 0.238], ["H", 1.0, 0.3333, 0.238], ["Ta", 0.2497, 0.1039, 0.8752], ["Ca", 0.6992, 0.6946, 0.9392], ["O", 0.5601, 0.9829, 0.5911], ["O", 0.819, 0.8135, 0.7705], ["Ca", 0.1312, 0.6562, 0.7968], ["Ca", 0.5631, 0.7383, 0.7962], ["O", 0.3021, 0.3089, 0.6948], ["O", 0.8426, 0.0668, 0.6364], ["O", 0.1212, 0.0108, 0.8458], ["O", 0.9751, 0.5274, 0.5908], ["O", 0.5099, 0.6189, 0.9101], ["Ca", 0.0947, 0.1908, 0.8329], ["O", 0.9638, 0.1815, 0.7477], ["Ca", 0.5196, 0.8011, 0.6877], ["Ca", 0.2825, 0.4916, 0.8721], ["O", 0.116, 0.8478, 0.7969], ["O", 0.6393, 0.3106, 0.5905], ["O", 0.7373, 0.2763, 0.8451], ["Ta", 0.9399, 0.3615, 0.8346], ["O", 0.091, 0.0765, 0.6401], ["Ca", 0.1341, 0.8908, 0.7538], ["O", 0.8743, 0.0007, 0.8229], ["O", 0.7322, 0.9966, 0.7031], ["O", 0.9378, 0.9695, 0.9637], ["O", 0.3529, 0.0868, 0.7652], ["Ca", 0.1375, 0.178, 0.7252], ["O", 0.9203, 0.4185, 0.9251], ["Ca", 0.0303, 0.652, 0.9414], ["Ca", 0.7034, 0.1813, 0.6207], ["Ca", 0.4917, 0.9798, 0.7617], ["Ca", 0.3035, 0.1921, 0.6612], ["O", 0.9975, 0.2102, 0.6959], ["Ta", 0.3253, 0.6349, 0.7499], ["O", 0.2593, 0.2752, 0.8708], ["O", 0.9867, 0.0171, 0.5914], ["O", 0.847, 0.2304, 0.9641], ["O", 0.6031, 0.9523, 0.7967], ["Ca", 0.854, 0.5126, 0.6736], ["Ca", 0.7954, 0.5329, 0.6087], ["Ca", 0.8532, 0.3719, 0.7648], ["O", 0.6403, 0.9849, 0.876], ["O", 0.4974, 0.511, 0.9618], ["O", 0.9243, 0.623, 0.7564], ["Ca", 0.9195, 0.0056, 0.6755], ["Ca", 0.7026, 0.4429, 0.8275], ["Ca", 0.9366, 0.8413, 0.8194], ["O", 0.2579, 0.2473, 0.8006], ["O", 0.9151, 0.2712, 0.8019], ["O", 0.0725, 0.564, 0.6733], ["O", 0.3263, 0.4472, 0.7523], ["Ta", 0.0183, 0.1691, 0.6163], ["O", 0.9385, 0.532, 0.8258], ["O", 0.5099, 0.4696, 0.5902], ["O", 0.4201, 0.8116, 0.9147], ["Ca", 0.6984, 0.8932, 0.6088], ["Ca", 0.333, 0.4829, 0.6119], ["O", 0.4655, 0.1493, 0.6334], ["O", 0.7396, 0.8655, 0.908], ["Ca", 0.1217, 0.091, 0.9392], ["O", 0.6103, 0.8157, 0.9639], ["O", 0.2061, 0.8297, 0.9625], ["O", 0.3332, 0.6585, 0.5917], ["O", 0.2656, 0.777, 0.7456], ["Ca", 0.8245, 0.043, 0.7811], ["Ca", 0.2849, 0.056, 0.8112], ["O", 0.3093, 0.6001, 0.7103], ["Ca", 0.9077, 0.0418, 0.8836], ["Ca", 0.463, 0.3352, 0.9343], ["Ca", 0.4591, 0.5018, 0.7154], ["Ca", 0.5766, 0.1575, 0.8807], ["O", 0.9772, 0.182, 0.9214], ["O", 0.8096, 0.3874, 0.6393], ["O", 0.6548, 0.3582, 0.9116], ["O", 0.8693, 0.3624, 0.7154], ["O", 0.6303, 0.1093, 0.9277], ["O", 0.3342, 0.6394, 0.7885], ["Ca", 0.7724, 0.0129, 0.9426], ["Ca", 0.7049, 0.0492, 0.8346], ["O", 0.8435, 0.6764, 0.6452], ["Ta", 0.0519, 0.3559, 0.9385], ["O", 0.7101, 0.1397, 0.7485], ["O", 0.8172, 0.7259, 0.589], ["O", 0.5357, 0.7722, 0.6413], ["O", 0.683, 0.4118, 0.7838], ["Ca", 0.6232, 0.626, 0.6512], ["O", 0.1859, 0.847, 0.5941], ["O", 0.6369, 0.3222, 0.9651], ["O", 0.8523, 0.6461, 0.9614], ["O", 0.1058, 0.5068, 0.7586], ["O", 0.5211, 0.7656, 0.7475], ["O", 0.3285, 0.1489, 0.9616], ["O", 0.4699, 0.6992, 0.8611], ["O", 0.6242, 0.5575, 0.7477], ["Ca", 0.4343, 0.3179, 0.7708], ["O", 0.1564, 0.3074, 0.5899], ["O", 0.4474, 0.3865, 0.6375], ["O", 0.3715, 0.1281, 0.9062], ["O", 0.3958, 0.1063, 0.8532], ["O", 0.1948, 0.4745, 0.9165], ["O", 0.0052, 0.9493, 0.7156], ["Ca", 0.3681, 0.8448, 0.6136], ["Ta", 0.4742, 0.2829, 0.609], ["Ca", 0.013, 0.8581, 0.6158], ["Ca", 0.1624, 0.4148, 0.6812], ["Ca", 0.7635, 0.8171, 0.727], ["Ta", 0.5503, 0.7988, 0.892], ["O", 0.1596, 0.3112, 0.9631], ["Ca", 0.0361, 0.4883, 0.6293], ["Ta", 0.7639, 0.6127, 0.7725], ["O", 0.7191, 0.6372, 0.8096], ["O", 0.0895, 0.0026, 0.8985], ["Ta", 0.7313, 0.2965, 0.9369], ["O", 0.8688, 0.1827, 0.5925], ["O", 0.1432, 0.4505, 0.8327], ["O", 0.6269, 0.6829, 0.6924], ["Ca", 0.3836, 0.9833, 0.936], ["Ca", 0.1759, 0.3897, 0.7869], ["O", 0.1195, 0.3428, 0.6377], ["Ca", 0.3862, 0.6265, 0.9427], ["Ca", 0.0736, 0.5916, 0.72], ["O", 0.9472, 0.2343, 0.8597], ["O", 0.3214, 0.1698, 0.589], ["Ta", 0.8443, 0.1786, 0.7203], ["O", 0.0855, 0.5134, 0.9663]]}, "definitions": "The barrier for holes is the channel's valence edge less the insulator's, and that for electrons is the insulator's conduction edge less the channel's. By our own rule, the glass's valence edge passes over one filled level for every 20 anions, which in oxides usually puts it 0.2 to 0.7 eV under the highest, and with nitrogen can put it further. Its conduction edge passes over up to as many empty levels that are spread over fewer than ten atoms.", "run_times": ["r²SCAN and HSE06 on the channel's crystal (4 atoms): 11 s on 16 vCPUs (Intel Xeon).", "melt, quench and vibrations of the glass with PET-MAD, 6 runs (115 atoms): 1,773 to 2,283 s each on 4 vCPUs (AMD EPYC).", "r²SCAN relaxation of the glass in the DFT code, 6 runs (115 atoms): 332 to 1,734 s each on 16 vCPUs (Intel Xeon).", "levels of the glass in the DFT code, once with HSE06 and twice with dielectric-dependent PBE0, 6 runs (115 atoms): 503 to 662 s each on 16 vCPUs (Intel Xeon).", "melt and quench of the insulator on the channel with PET-MAD, 10 runs (292 atoms): 1,267 to 3,493 s each on 16 vCPUs (AMD EPYC, Intel Xeon).", "r²SCAN relaxation of the stack in the DFT code, 10 runs (382 atoms): 546 to 2,180 s each on 16 vCPUs (Intel Xeon)."]}